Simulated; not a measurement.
{"formula": "BeAl2O4", "space_group": "Pnma", "property": "the elastic constants, and the bulk, shear and Young's moduli", "method": {"name": "small strains, starting from the crystal as relaxed in optB88-vdW", "program": "VASP 6.6.1", "run_in": "optB88-vdW", "as_run": ["VASP strained the relaxed crystal, in optB88-vdW."], "in_general": "The cell is strained slightly along each independent direction, its atoms are relaxed, and the elastic constants are read from the stresses, in the ground state's own method and magnetic order. The moduli are Hill's means for a dense polycrystal at 0 K. They say how a perfect crystal gives at first, and nothing of when it yields or breaks. Our DFT code, VASP or ABINIT gives the forces and stresses, and our own scripts fit the constants to them. Outside our DFT code they also relax the atoms, and they correct VASP's stress for its cutoff."}, "notes": ["VASP strained the relaxed crystal, in optB88-vdW."], "structure": {"cell": {"a": 9.471, "b": 5.514, "c": 4.453}, "sites": [["Be", "4c", 0.0927, 0.25, 0.4332], ["Al", "4a", 0, 0, 0], ["Al", "4c", 0.273, 0.25, 0.9944], ["O", "4c", 0.0904, 0.25, 0.7869], ["O", "4c", 0.4335, 0.25, 0.2407], ["O", "8d", 0.1632, 0.0159, 0.2571]], "relaxed_in": "optB88-vdW", "starting_structure": "a measured one from the Crystallography Open Database"}, "values": {"bulk_modulus_in_GPa": 221, "shear_modulus_in_GPa": 152, "Young's_modulus_in_GPa": 372}, "notes_on_the_results": {"notes": ["Elastic constants in GPa (atoms relaxed under strains of about 1%, x along a and y in the plane of a and b): C₁₁ = 416, C₁₂ = 118, C₁₃ = 103, C₂₂ = 441, C₂₃ = 96.9, C₃₃ = 499, C₄₄ = 139, C₅₅ = 145, C₆₆ = 137.", "A polycrystal, by Hill's mean: bulk modulus 221 GPa, shear modulus 152 GPa, Young's modulus 372 GPa, Poisson's ratio 0.22."]}, "run_times": {"this_calculation": ["The learned potential PET-OMat, finite-difference Hessian to precondition DFT's relaxation, 6 runs (28 atoms): 9 to 11 s each on 4 vCPUs (AMD EPYC), summing to 61 s.", "VASP, optB88-vdW relaxation in a fixed cell for the elastic constants, 6 runs (28 atoms, 80 k-points, 3 steps): 2.6 to 3.8 min each on 32 vCPUs, summing to 20 min.", "Together these used 11 vCPU-hours."]}}